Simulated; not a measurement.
{"formula": "Bi2GeSe4", "space_group": "R-3m", "property": "surface energy and band edges", "of": {"face": "(0 0 0 1)", "termination": "Se, with Bi at 1.58 Å beneath it as cut"}, "method": {"name": "r²SCAN+rVV10 on a slab, with HSE06 for the band edges that are marked so", "program": "dft", "known_error": "In our tests on ten faces, ionisation energies were on average 0.4 eV off in HSE06 and 0.8 in r²SCAN, and up to 1.1 and 1.7 too low (MgO), and seven faces' affinities 0.3 and 0.4 eV off on average, and up to 0.9 and 1.2; the surface energy is untested."}, "notes": ["Layers, chains or molecules can stay where the learned potential left them, with forces under the limit, so the outer atoms' moves are unsure.", "The cut breaks no bond between nearest neighbours.", "The slab is bare and stoichiometric. A learned potential (PET-OMat) chose its cut and starting positions, from which r²SCAN+rVV10 relaxed it, with its middle held. A reconstruction may have been missed.", "The remaining notes are on the crystal's structure and ground state.", "The ground state's two gaps alone don't show whether spin–orbit coupling has inverted the bands.", "Without spin–orbit coupling, the gap in r²SCAN+rVV10 of a compound of Pb, Bi or Po can be far wider than the real one, as it is in PbTe and Bi₂Te₃.", "With spin–orbit coupling a gap in r²SCAN+rVV10 is usually too narrow, unless the bands are inverted, so it needn't be nearer the real one than the gap without."], "caution": "Some of these results are doubtful; see the notes after them.", "values": {"surface_energy_J_per_m2": 0.15, "cleavage_energy_meV_per_A2": 19.1, "ionisation_energy_eV": 5.57, "electron_affinity_eV": 4.91, "ionisation_energy_hse06_eV": 5.68, "electron_affinity_hse06_eV": 4.82, "gap_at_face_eV": 0.66, "tensile_surface_stress_averaged_over_directions_N_per_m": 0.1, "outer_atoms_move_out_from_slab_middle_A": {"Se": 0.0}}, "structure": {"cell": {"a": 4.092, "c": 39.115}, "sites": [["Bi", "6c", 0, 0, 0.4237], ["Ge", "3a", 0, 0, 0], ["Se", "6c", 0, 0, 0.1307], ["Se", "6c", 0, 0, 0.2935]], "relaxed_in": "r²SCAN+rVV10", "starting_structure": "a calculated one from the Alexandria database", "slab": {"atoms": 14, "thickness_A": 26.1, "surface_cell": {"a": 4.09, "b": 4.09, "gamma": 120.0}}}, "ground_state": {"method": "r²SCAN+rVV10", "program": "dft", "energy_above_hull_meV_per_atom": 27, "magnetic_order": "none"}, "notes_on_the_results": {"notes": ["The values leave out spin–orbit coupling, which takes the crystal's gap from 0.66 to 0.20 eV, and can move both band edges. If it inverts the bands, the real face may have states that cross the gap."]}, "run_times": {"this_property": ["The learned potential PET-OMat, first guess at the structure, which DFT may not use (7 atoms): 7 s on 4 vCPUs (AMD EPYC).", "The learned potential PET-OMat, screening and relaxations of candidate slabs (at most 128 atoms, 15 faces): 3.2 min on 16 vCPUs (Intel Xeon).", "r²SCAN+rVV10 relaxation in a fixed cell (7 atoms, 36 k-points, cell with vacuum, 4 steps): 9 s on 4 vCPUs (AMD EPYC).", "r²SCAN+rVV10 relaxation in a fixed cell (14 atoms, 36 k-points, cell with vacuum, 2 steps): 11 s on 16 vCPUs (AMD EPYC).", "r²SCAN+rVV10 single point, 4 runs: from 6 s (7 atoms, 16 k-points, cell with vacuum) to 16 s (14 atoms, 49 k-points, cell with vacuum) on 4 vCPUs (AMD EPYC), summing to 49 s.", "r²SCAN+rVV10 single point with band energies (14 atoms, 49 k-points, bands at 16 k-points, cell with vacuum): 13 s on 16 vCPUs (AMD EPYC).", "r²SCAN+rVV10 single point with band energies, 2 runs (7 atoms, bands at 1 k-point): 7 s (100 k-points) and 7 s (98 k-points) on 4 vCPUs (AMD EPYC).", "HSE06 single point with band energies (7 atoms, 100 k-points, bands at 4 k-points): 33 s on 16 vCPUs (AMD EPYC).", "HSE06 single point (7 atoms, 16 k-points, cell with vacuum): 20 s on 16 vCPUs (AMD EPYC).", "Together these used 78 vCPU-minutes."]}}